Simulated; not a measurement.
{"series": "on amorphous SiO₂ with 4.1 OH per nm²: a precursor of Si binds at O–H and loses OEt as EtOH", "what_changes": "the rest of the precursor", "about": "These values are gathered from the members' own records, and the series may have further members that aren't given here. A pair of members is compared in the methods that have both. The methods disagree on it if two put it in opposite orders, each by more than any stated margin, and it's otherwise too close to tell if one is within that margin. Signs are counted likewise. A percentage is null where the mean size is within the margin. Agreement between methods doesn't show that they're right.", "quantities": [{"quantity": "the barrier from the lowest earlier minimum on the surface to the saddle, in eV", "methods_and_checks": [{"for": ["Si(OEt)₄"], "about": "Plane-wave PAW DFT on slabs in the DFT code, with no zero-point terms. A learned potential proposed the structures, r²SCAN+rVV10 converged them, and any other method is a single point on those. This sort of step missed our check against measurements. Against 4 measured apparent activation energies, of silanes with silica's OH and of water with Al–CH₃, with zero-point terms added, r²SCAN+rVV10 was off by 0.27 eV on average (31% of their mean size), and too low in 2. On the same structures the error was 0.26 eV (30%) in HSE06-D3(BJ), 0.28 eV (33%) in rev-vdW-DF2, 0.48 eV (56%) in RPBE. Of 5 differences over 0.3 eV between those cases, r²SCAN+rVV10 had the right sign in 3, and was off by 0.45 eV (55%) on average. One reference was measured in supercritical CO₂, and one is our slope through two measured rates. No barrier of a metal precursor, or on a nitride, was checked. As a rough test of energies, one molecule's ligand exchanges in r²SCAN+rVV10 released this share of a whole cycle's measured heat, which includes the film's condensation: 72% for Al₂O₃. RPBE has no dispersion term, so can put a state that dispersion binds, as it does a large adsorbed molecule, far too high. The methods' agreement is therefore also counted without it."}, {"for": ["SiHMe(OEt)₂", "SiMe₃(OEt)"], "about": "Plane-wave PAW DFT on slabs in the DFT code, with no zero-point terms. A learned potential proposed the structures, r²SCAN+rVV10 converged them, and any other method is a single point on those. This sort of step missed our check against measurements. Against 4 measured apparent activation energies, of silanes with silica's OH and of water with Al–CH₃, with zero-point terms added, r²SCAN+rVV10 was off by 0.27 eV on average (31% of their mean size), and too low in 2. On the same structures the error was 0.26 eV (30%) in HSE06-D3(BJ), 0.28 eV (33%) in rev-vdW-DF2, 0.48 eV (56%) in RPBE. Of 5 differences over 0.3 eV between those cases, r²SCAN+rVV10 had the right sign in 3, and was off by 0.45 eV (55%) on average. One reference was measured in supercritical CO₂, and one is our slope through two measured rates. No barrier of a metal precursor, or on a nitride, was checked. As a rough test of energies, one molecule's ligand exchanges in r²SCAN+rVV10 released this share of a whole cycle's measured heat, which includes the film's condensation: 72% for Al₂O₃. RPBE has no dispersion term, so can put a state that dispersion binds, as it does a large adsorbed molecule, far too high. The methods' agreement is therefore also counted without it. A value “on a cluster” is a hybrid's on the slab, corrected to the named method on a cluster that is cut from it, and so isn't independent of that hybrid's."}], "members": [{"member": "Si(OEt)₄", "note": "It lies at whichever site of one amorphous patch its own search chose, so a difference from another member can be that of their sites.", "r²SCAN+rVV10": 1.36, "HSE06-D3(BJ)": 1.51, "rev-vdW-DF2": 1.39, "RPBE": 1.5, "ωB97M-V": 1.47}, {"member": "SiHMe(OEt)₂", "note": "It lies at whichever site of one amorphous patch its own search chose, so a difference from another member can be that of their sites.", "r²SCAN+rVV10": 1.18, "CCSD(T) on a cluster": 1.35, "HSE06-D3(BJ)": 1.3, "rev-vdW-DF2": 1.16, "RPBE": 1.22, "ωB97M-V": 1.3}, {"member": "SiMe₃(OEt)", "note": "It lies at whichever site of one amorphous patch its own search chose, so a difference from another member can be that of their sites.", "r²SCAN+rVV10": 1.31, "CCSD(T) on a cluster": 1.32, "HSE06-D3(BJ)": 1.36, "rev-vdW-DF2": 1.33, "RPBE": 1.69, "ωB97M-V": 1.27}], "agreement": {"margin": 0.03, "all methods but RPBE and CCSD(T) on a cluster": {"on_each_member's_sign": {"agree": 3, "disagree": 0}, "on_each_pair's_order": {"agree": 2, "disagree": 0, "too_close_to_tell": 1}}, "all methods": {"on_each_member's_sign": {"agree": 3, "disagree": 0}, "on_each_pair's_order": {"agree": 1, "disagree": 1, "too_close_to_tell": 1}}, "HSE06-D3(BJ) against r²SCAN+rVV10": {"on_each_member's_sign": {"agree": 3, "disagree": 0}, "on_each_pair's_order": {"agree": 3, "disagree": 0}, "mean_difference": 0.107, "mean_absolute_difference_as_percent_of_the_mean_size": 8.3, "mean_absolute_difference_in_changes_between_members_as_percent_of_their_mean_size": 55.6}, "rev-vdW-DF2 against r²SCAN+rVV10": {"on_each_member's_sign": {"agree": 3, "disagree": 0}, "on_each_pair's_order": {"agree": 3, "disagree": 0}, "mean_difference": 0.01, "mean_absolute_difference_as_percent_of_the_mean_size": 1.8, "mean_absolute_difference_in_changes_between_members_as_percent_of_their_mean_size": 27.8}, "ωB97M-V against r²SCAN+rVV10": {"on_each_member's_sign": {"agree": 3, "disagree": 0}, "on_each_pair's_order": {"agree": 2, "disagree": 0, "too_close_to_tell": 1}, "mean_difference": 0.0633, "mean_absolute_difference_as_percent_of_the_mean_size": 7.0, "mean_absolute_difference_in_changes_between_members_as_percent_of_their_mean_size": 88.9}, "RPBE against r²SCAN+rVV10": {"on_each_member's_sign": {"agree": 3, "disagree": 0}, "on_each_pair's_order": {"agree": 2, "disagree": 1}, "mean_difference": 0.187, "mean_absolute_difference_as_percent_of_the_mean_size": 14.5, "mean_absolute_difference_in_changes_between_members_as_percent_of_their_mean_size": 188.9}, "CCSD(T) on a cluster against r²SCAN+rVV10": {"on_each_member's_sign": {"agree": 2, "disagree": 0}, "on_each_pair's_order": {"agree": 0, "disagree": 0, "too_close_to_tell": 1}, "mean_difference": 0.09, "mean_absolute_difference_as_percent_of_the_mean_size": 7.2, "mean_absolute_difference_in_changes_between_members_as_percent_of_their_mean_size": 123.1}}}, {"quantity": "the largest rise on the whole way from the reactants to the products, any desorption included, in eV", "methods_and_checks": [{"for": ["Si(OEt)₄"], "about": "Plane-wave PAW DFT on slabs in the DFT code, with no zero-point terms. A learned potential proposed the structures, r²SCAN+rVV10 converged them, and any other method is a single point on those. This sort of step missed our check against measurements. Against 4 measured apparent activation energies, of silanes with silica's OH and of water with Al–CH₃, with zero-point terms added, r²SCAN+rVV10 was off by 0.27 eV on average (31% of their mean size), and too low in 2. On the same structures the error was 0.26 eV (30%) in HSE06-D3(BJ), 0.28 eV (33%) in rev-vdW-DF2, 0.48 eV (56%) in RPBE. Of 5 differences over 0.3 eV between those cases, r²SCAN+rVV10 had the right sign in 3, and was off by 0.45 eV (55%) on average. One reference was measured in supercritical CO₂, and one is our slope through two measured rates. No barrier of a metal precursor, or on a nitride, was checked. As a rough test of energies, one molecule's ligand exchanges in r²SCAN+rVV10 released this share of a whole cycle's measured heat, which includes the film's condensation: 72% for Al₂O₃. RPBE has no dispersion term, so can put a state that dispersion binds, as it does a large adsorbed molecule, far too high. The methods' agreement is therefore also counted without it."}, {"for": ["SiHMe(OEt)₂", "SiMe₃(OEt)"], "about": "Plane-wave PAW DFT on slabs in the DFT code, with no zero-point terms. A learned potential proposed the structures, r²SCAN+rVV10 converged them, and any other method is a single point on those. This sort of step missed our check against measurements. Against 4 measured apparent activation energies, of silanes with silica's OH and of water with Al–CH₃, with zero-point terms added, r²SCAN+rVV10 was off by 0.27 eV on average (31% of their mean size), and too low in 2. On the same structures the error was 0.26 eV (30%) in HSE06-D3(BJ), 0.28 eV (33%) in rev-vdW-DF2, 0.48 eV (56%) in RPBE. Of 5 differences over 0.3 eV between those cases, r²SCAN+rVV10 had the right sign in 3, and was off by 0.45 eV (55%) on average. One reference was measured in supercritical CO₂, and one is our slope through two measured rates. No barrier of a metal precursor, or on a nitride, was checked. As a rough test of energies, one molecule's ligand exchanges in r²SCAN+rVV10 released this share of a whole cycle's measured heat, which includes the film's condensation: 72% for Al₂O₃. RPBE has no dispersion term, so can put a state that dispersion binds, as it does a large adsorbed molecule, far too high. The methods' agreement is therefore also counted without it. A value “on a cluster” is a hybrid's on the slab, corrected to the named method on a cluster that is cut from it, and so isn't independent of that hybrid's."}], "members": [{"member": "Si(OEt)₄", "note": "It lies at whichever site of one amorphous patch its own search chose, so a difference from another member can be that of their sites.", "r²SCAN+rVV10": 1.36, "HSE06-D3(BJ)": 1.51, "rev-vdW-DF2": 1.39, "RPBE": 1.5, "ωB97M-V": 1.47}, {"member": "SiHMe(OEt)₂", "note": "It lies at whichever site of one amorphous patch its own search chose, so a difference from another member can be that of their sites.", "r²SCAN+rVV10": 1.18, "CCSD(T) on a cluster": 1.35, "HSE06-D3(BJ)": 1.3, "rev-vdW-DF2": 1.16, "RPBE": 1.22, "ωB97M-V": 1.3}, {"member": "SiMe₃(OEt)", "note": "It lies at whichever site of one amorphous patch its own search chose, so a difference from another member can be that of their sites.", "r²SCAN+rVV10": 1.31, "CCSD(T) on a cluster": 1.32, "HSE06-D3(BJ)": 1.36, "rev-vdW-DF2": 1.33, "RPBE": 1.69, "ωB97M-V": 1.27}], "agreement": {"margin": 0.03, "all methods but RPBE and CCSD(T) on a cluster": {"on_each_member's_sign": {"agree": 3, "disagree": 0}, "on_each_pair's_order": {"agree": 2, "disagree": 0, "too_close_to_tell": 1}}, "all methods": {"on_each_member's_sign": {"agree": 3, "disagree": 0}, "on_each_pair's_order": {"agree": 1, "disagree": 1, "too_close_to_tell": 1}}, "HSE06-D3(BJ) against r²SCAN+rVV10": {"on_each_member's_sign": {"agree": 3, "disagree": 0}, "on_each_pair's_order": {"agree": 3, "disagree": 0}, "mean_difference": 0.107, "mean_absolute_difference_as_percent_of_the_mean_size": 8.3, "mean_absolute_difference_in_changes_between_members_as_percent_of_their_mean_size": 55.6}, "rev-vdW-DF2 against r²SCAN+rVV10": {"on_each_member's_sign": {"agree": 3, "disagree": 0}, "on_each_pair's_order": {"agree": 3, "disagree": 0}, "mean_difference": 0.01, "mean_absolute_difference_as_percent_of_the_mean_size": 1.8, "mean_absolute_difference_in_changes_between_members_as_percent_of_their_mean_size": 27.8}, "ωB97M-V against r²SCAN+rVV10": {"on_each_member's_sign": {"agree": 3, "disagree": 0}, "on_each_pair's_order": {"agree": 2, "disagree": 0, "too_close_to_tell": 1}, "mean_difference": 0.0633, "mean_absolute_difference_as_percent_of_the_mean_size": 7.0, "mean_absolute_difference_in_changes_between_members_as_percent_of_their_mean_size": 88.9}, "RPBE against r²SCAN+rVV10": {"on_each_member's_sign": {"agree": 3, "disagree": 0}, "on_each_pair's_order": {"agree": 2, "disagree": 1}, "mean_difference": 0.187, "mean_absolute_difference_as_percent_of_the_mean_size": 14.5, "mean_absolute_difference_in_changes_between_members_as_percent_of_their_mean_size": 188.9}, "CCSD(T) on a cluster against r²SCAN+rVV10": {"on_each_member's_sign": {"agree": 2, "disagree": 0}, "on_each_pair's_order": {"agree": 0, "disagree": 0, "too_close_to_tell": 1}, "mean_difference": 0.09, "mean_absolute_difference_as_percent_of_the_mean_size": 7.2, "mean_absolute_difference_in_changes_between_members_as_percent_of_their_mean_size": 123.1}}}, {"quantity": "the saddle's energy from the gas, in eV", "methods_and_checks": [{"for": ["Si(OEt)₄"], "about": "Plane-wave PAW DFT on slabs in the DFT code, with no zero-point terms. A learned potential proposed the structures, r²SCAN+rVV10 converged them, and any other method is a single point on those. This sort of step missed our check against measurements. Against 4 measured apparent activation energies, of silanes with silica's OH and of water with Al–CH₃, with zero-point terms added, r²SCAN+rVV10 was off by 0.27 eV on average (31% of their mean size), and too low in 2. On the same structures the error was 0.26 eV (30%) in HSE06-D3(BJ), 0.28 eV (33%) in rev-vdW-DF2, 0.48 eV (56%) in RPBE. Of 5 differences over 0.3 eV between those cases, r²SCAN+rVV10 had the right sign in 3, and was off by 0.45 eV (55%) on average. One reference was measured in supercritical CO₂, and one is our slope through two measured rates. No barrier of a metal precursor, or on a nitride, was checked. As a rough test of energies, one molecule's ligand exchanges in r²SCAN+rVV10 released this share of a whole cycle's measured heat, which includes the film's condensation: 72% for Al₂O₃. RPBE has no dispersion term, so can put a state that dispersion binds, as it does a large adsorbed molecule, far too high. The methods' agreement is therefore also counted without it."}, {"for": ["SiHMe(OEt)₂", "SiMe₃(OEt)"], "about": "Plane-wave PAW DFT on slabs in the DFT code, with no zero-point terms. A learned potential proposed the structures, r²SCAN+rVV10 converged them, and any other method is a single point on those. This sort of step missed our check against measurements. Against 4 measured apparent activation energies, of silanes with silica's OH and of water with Al–CH₃, with zero-point terms added, r²SCAN+rVV10 was off by 0.27 eV on average (31% of their mean size), and too low in 2. On the same structures the error was 0.26 eV (30%) in HSE06-D3(BJ), 0.28 eV (33%) in rev-vdW-DF2, 0.48 eV (56%) in RPBE. Of 5 differences over 0.3 eV between those cases, r²SCAN+rVV10 had the right sign in 3, and was off by 0.45 eV (55%) on average. One reference was measured in supercritical CO₂, and one is our slope through two measured rates. No barrier of a metal precursor, or on a nitride, was checked. As a rough test of energies, one molecule's ligand exchanges in r²SCAN+rVV10 released this share of a whole cycle's measured heat, which includes the film's condensation: 72% for Al₂O₃. RPBE has no dispersion term, so can put a state that dispersion binds, as it does a large adsorbed molecule, far too high. The methods' agreement is therefore also counted without it. A value “on a cluster” is a hybrid's on the slab, corrected to the named method on a cluster that is cut from it, and so isn't independent of that hybrid's."}], "members": [{"member": "Si(OEt)₄", "note": "It lies at whichever site of one amorphous patch its own search chose, so a difference from another member can be that of their sites.", "r²SCAN+rVV10": -0.15, "HSE06-D3(BJ)": -0.11, "rev-vdW-DF2": -0.05, "RPBE": 1.49, "ωB97M-V": -0.08}, {"member": "SiHMe(OEt)₂", "note": "It lies at whichever site of one amorphous patch its own search chose, so a difference from another member can be that of their sites.", "r²SCAN+rVV10": -0.07, "CCSD(T) on a cluster": 0.05, "HSE06-D3(BJ)": -0.08, "rev-vdW-DF2": -0.05, "RPBE": 1.22, "ωB97M-V": 0.0}, {"member": "SiMe₃(OEt)", "note": "It lies at whichever site of one amorphous patch its own search chose, so a difference from another member can be that of their sites.", "r²SCAN+rVV10": 0.27, "CCSD(T) on a cluster": 0.29, "HSE06-D3(BJ)": 0.27, "rev-vdW-DF2": 0.31, "RPBE": 1.55, "ωB97M-V": 0.23}], "agreement": {"margin": 0.03, "all methods but RPBE and CCSD(T) on a cluster": {"on_each_member's_sign": {"agree": 2, "disagree": 0, "too_close_to_tell": 1}, "on_each_pair's_order": {"agree": 2, "disagree": 0, "too_close_to_tell": 1}}, "all methods": {"on_each_member's_sign": {"agree": 1, "disagree": 2}, "on_each_pair's_order": {"agree": 2, "disagree": 1}}, "HSE06-D3(BJ) against r²SCAN+rVV10": {"on_each_member's_sign": {"agree": 3, "disagree": 0}, "on_each_pair's_order": {"agree": 2, "disagree": 0, "too_close_to_tell": 1}, "mean_difference": 0.01, "mean_absolute_difference_as_percent_of_the_mean_size": 10.2, "mean_absolute_difference_in_changes_between_members_as_percent_of_their_mean_size": 11.9}, "rev-vdW-DF2 against r²SCAN+rVV10": {"on_each_member's_sign": {"agree": 3, "disagree": 0}, "on_each_pair's_order": {"agree": 2, "disagree": 0, "too_close_to_tell": 1}, "mean_difference": 0.0533, "mean_absolute_difference_as_percent_of_the_mean_size": 32.7, "mean_absolute_difference_in_changes_between_members_as_percent_of_their_mean_size": 19.0}, "ωB97M-V against r²SCAN+rVV10": {"on_each_member's_sign": {"agree": 2, "disagree": 0, "too_close_to_tell": 1}, "on_each_pair's_order": {"agree": 3, "disagree": 0}, "mean_difference": 0.0333, "mean_absolute_difference_as_percent_of_the_mean_size": 36.7, "mean_absolute_difference_in_changes_between_members_as_percent_of_their_mean_size": 26.2}, "RPBE against r²SCAN+rVV10": {"on_each_member's_sign": {"agree": 1, "disagree": 2}, "on_each_pair's_order": {"agree": 2, "disagree": 1}, "mean_difference": 1.4, "mean_absolute_difference_as_percent_of_the_mean_size": 859.2, "mean_absolute_difference_in_changes_between_members_as_percent_of_their_mean_size": 85.7}, "CCSD(T) on a cluster against r²SCAN+rVV10": {"on_each_member's_sign": {"agree": 1, "disagree": 1}, "on_each_pair's_order": {"agree": 1, "disagree": 0}, "mean_difference": 0.07, "mean_absolute_difference_as_percent_of_the_mean_size": 41.2, "mean_absolute_difference_in_changes_between_members_as_percent_of_their_mean_size": 29.4}}}, {"quantity": "the adsorption energy, in eV", "methods_and_checks": [{"for": ["Si(OEt)₄"], "about": "Plane-wave PAW DFT on slabs in the DFT code, with no zero-point terms. A learned potential proposed the structures, r²SCAN+rVV10 converged them, and any other method is a single point on those. This sort of step missed our check against measurements. Against 4 measured apparent activation energies, of silanes with silica's OH and of water with Al–CH₃, with zero-point terms added, r²SCAN+rVV10 was off by 0.27 eV on average (31% of their mean size), and too low in 2. On the same structures the error was 0.26 eV (30%) in HSE06-D3(BJ), 0.28 eV (33%) in rev-vdW-DF2, 0.48 eV (56%) in RPBE. Of 5 differences over 0.3 eV between those cases, r²SCAN+rVV10 had the right sign in 3, and was off by 0.45 eV (55%) on average. One reference was measured in supercritical CO₂, and one is our slope through two measured rates. No barrier of a metal precursor, or on a nitride, was checked. As a rough test of energies, one molecule's ligand exchanges in r²SCAN+rVV10 released this share of a whole cycle's measured heat, which includes the film's condensation: 72% for Al₂O₃. RPBE has no dispersion term, so can put a state that dispersion binds, as it does a large adsorbed molecule, far too high. The methods' agreement is therefore also counted without it."}, {"for": ["SiHMe(OEt)₂", "SiMe₃(OEt)"], "about": "Plane-wave PAW DFT on slabs in the DFT code, with no zero-point terms. A learned potential proposed the structures, r²SCAN+rVV10 converged them, and any other method is a single point on those. This sort of step missed our check against measurements. Against 4 measured apparent activation energies, of silanes with silica's OH and of water with Al–CH₃, with zero-point terms added, r²SCAN+rVV10 was off by 0.27 eV on average (31% of their mean size), and too low in 2. On the same structures the error was 0.26 eV (30%) in HSE06-D3(BJ), 0.28 eV (33%) in rev-vdW-DF2, 0.48 eV (56%) in RPBE. Of 5 differences over 0.3 eV between those cases, r²SCAN+rVV10 had the right sign in 3, and was off by 0.45 eV (55%) on average. One reference was measured in supercritical CO₂, and one is our slope through two measured rates. No barrier of a metal precursor, or on a nitride, was checked. As a rough test of energies, one molecule's ligand exchanges in r²SCAN+rVV10 released this share of a whole cycle's measured heat, which includes the film's condensation: 72% for Al₂O₃. RPBE has no dispersion term, so can put a state that dispersion binds, as it does a large adsorbed molecule, far too high. The methods' agreement is therefore also counted without it. A value “on a cluster” is a hybrid's on the slab, corrected to the named method on a cluster that is cut from it, and so isn't independent of that hybrid's."}], "members": [{"member": "Si(OEt)₄", "note": "It lies at whichever site of one amorphous patch its own search chose, so a difference from another member can be that of their sites.", "r²SCAN+rVV10": -1.52, "HSE06-D3(BJ)": -1.62, "rev-vdW-DF2": -1.44, "RPBE": -0.01, "ωB97M-V": -1.55}, {"member": "SiHMe(OEt)₂", "note": "It lies at whichever site of one amorphous patch its own search chose, so a difference from another member can be that of their sites.", "r²SCAN+rVV10": -1.25, "CCSD(T) on a cluster": -1.3, "HSE06-D3(BJ)": -1.38, "rev-vdW-DF2": -1.21, "RPBE": 0.0, "ωB97M-V": -1.3}, {"member": "SiMe₃(OEt)", "note": "It lies at whichever site of one amorphous patch its own search chose, so a difference from another member can be that of their sites.", "r²SCAN+rVV10": -1.04, "CCSD(T) on a cluster": -1.03, "HSE06-D3(BJ)": -1.09, "rev-vdW-DF2": -1.01, "RPBE": -0.14, "ωB97M-V": -1.04}], "agreement": {"margin": 0.03, "all methods but RPBE and CCSD(T) on a cluster": {"on_each_member's_sign": {"agree": 3, "disagree": 0}, "on_each_pair's_order": {"agree": 3, "disagree": 0}}, "all methods": {"on_each_member's_sign": {"agree": 1, "disagree": 0, "too_close_to_tell": 2}, "on_each_pair's_order": {"agree": 0, "disagree": 2, "too_close_to_tell": 1}}, "HSE06-D3(BJ) against r²SCAN+rVV10": {"on_each_member's_sign": {"agree": 3, "disagree": 0}, "on_each_pair's_order": {"agree": 3, "disagree": 0}, "mean_difference": -0.0933, "mean_absolute_difference_as_percent_of_the_mean_size": 7.3, "mean_absolute_difference_in_changes_between_members_as_percent_of_their_mean_size": 16.7}, "rev-vdW-DF2 against r²SCAN+rVV10": {"on_each_member's_sign": {"agree": 3, "disagree": 0}, "on_each_pair's_order": {"agree": 3, "disagree": 0}, "mean_difference": 0.05, "mean_absolute_difference_as_percent_of_the_mean_size": 3.9, "mean_absolute_difference_in_changes_between_members_as_percent_of_their_mean_size": 10.4}, "ωB97M-V against r²SCAN+rVV10": {"on_each_member's_sign": {"agree": 3, "disagree": 0}, "on_each_pair's_order": {"agree": 3, "disagree": 0}, "mean_difference": -0.0267, "mean_absolute_difference_as_percent_of_the_mean_size": 2.1, "mean_absolute_difference_in_changes_between_members_as_percent_of_their_mean_size": 10.4}, "RPBE against r²SCAN+rVV10": {"on_each_member's_sign": {"agree": 1, "disagree": 0, "too_close_to_tell": 2}, "on_each_pair's_order": {"agree": 0, "disagree": 2, "too_close_to_tell": 1}, "mean_difference": 1.22, "mean_absolute_difference_as_percent_of_the_mean_size": 96.1, "mean_absolute_difference_in_changes_between_members_as_percent_of_their_mean_size": 127.1}, "CCSD(T) on a cluster against r²SCAN+rVV10": {"on_each_member's_sign": {"agree": 2, "disagree": 0}, "on_each_pair's_order": {"agree": 1, "disagree": 0}, "mean_difference": -0.02, "mean_absolute_difference_as_percent_of_the_mean_size": 2.6, "mean_absolute_difference_in_changes_between_members_as_percent_of_their_mean_size": 28.6}}}, {"quantity": "the reaction energy, in eV", "methods_and_checks": [{"for": ["Si(OEt)₄"], "about": "Plane-wave PAW DFT on slabs in the DFT code, with no zero-point terms. A learned potential proposed the structures, r²SCAN+rVV10 converged them, and any other method is a single point on those. This sort of step missed our check against measurements. Against 4 measured apparent activation energies, of silanes with silica's OH and of water with Al–CH₃, with zero-point terms added, r²SCAN+rVV10 was off by 0.27 eV on average (31% of their mean size), and too low in 2. On the same structures the error was 0.26 eV (30%) in HSE06-D3(BJ), 0.28 eV (33%) in rev-vdW-DF2, 0.48 eV (56%) in RPBE. Of 5 differences over 0.3 eV between those cases, r²SCAN+rVV10 had the right sign in 3, and was off by 0.45 eV (55%) on average. One reference was measured in supercritical CO₂, and one is our slope through two measured rates. No barrier of a metal precursor, or on a nitride, was checked. As a rough test of energies, one molecule's ligand exchanges in r²SCAN+rVV10 released this share of a whole cycle's measured heat, which includes the film's condensation: 72% for Al₂O₃. RPBE has no dispersion term, so can put a state that dispersion binds, as it does a large adsorbed molecule, far too high. The methods' agreement is therefore also counted without it."}, {"for": ["SiHMe(OEt)₂", "SiMe₃(OEt)"], "about": "Plane-wave PAW DFT on slabs in the DFT code, with no zero-point terms. A learned potential proposed the structures, r²SCAN+rVV10 converged them, and any other method is a single point on those. This sort of step missed our check against measurements. Against 4 measured apparent activation energies, of silanes with silica's OH and of water with Al–CH₃, with zero-point terms added, r²SCAN+rVV10 was off by 0.27 eV on average (31% of their mean size), and too low in 2. On the same structures the error was 0.26 eV (30%) in HSE06-D3(BJ), 0.28 eV (33%) in rev-vdW-DF2, 0.48 eV (56%) in RPBE. Of 5 differences over 0.3 eV between those cases, r²SCAN+rVV10 had the right sign in 3, and was off by 0.45 eV (55%) on average. One reference was measured in supercritical CO₂, and one is our slope through two measured rates. No barrier of a metal precursor, or on a nitride, was checked. As a rough test of energies, one molecule's ligand exchanges in r²SCAN+rVV10 released this share of a whole cycle's measured heat, which includes the film's condensation: 72% for Al₂O₃. RPBE has no dispersion term, so can put a state that dispersion binds, as it does a large adsorbed molecule, far too high. The methods' agreement is therefore also counted without it. A value “on a cluster” is a hybrid's on the slab, corrected to the named method on a cluster that is cut from it, and so isn't independent of that hybrid's."}], "members": [{"member": "Si(OEt)₄", "note": "In RPBE another of its products lies lower. It lies at whichever site of one amorphous patch its own search chose, so a difference from another member can be that of their sites.", "r²SCAN+rVV10": -1.05, "HSE06-D3(BJ)": -1.16, "rev-vdW-DF2": -0.97, "RPBE": -0.08, "ωB97M-V": -1.08}, {"member": "SiHMe(OEt)₂", "note": "It lies at whichever site of one amorphous patch its own search chose, so a difference from another member can be that of their sites.", "r²SCAN+rVV10": -0.87, "HSE06-D3(BJ)": -0.97, "rev-vdW-DF2": -0.84, "RPBE": -0.26, "ωB97M-V": -0.89}, {"member": "SiMe₃(OEt)", "note": "It lies at whichever site of one amorphous patch its own search chose, so a difference from another member can be that of their sites.", "r²SCAN+rVV10": -0.46, "CCSD(T) on a cluster": -0.5, "HSE06-D3(BJ)": -0.56, "rev-vdW-DF2": -0.43, "RPBE": -0.06, "ωB97M-V": -0.49}], "agreement": {"margin": 0.03, "all methods but RPBE and CCSD(T) on a cluster": {"on_each_member's_sign": {"agree": 3, "disagree": 0}, "on_each_pair's_order": {"agree": 3, "disagree": 0}}, "all methods": {"on_each_member's_sign": {"agree": 3, "disagree": 0}, "on_each_pair's_order": {"agree": 1, "disagree": 1, "too_close_to_tell": 1}}, "HSE06-D3(BJ) against r²SCAN+rVV10": {"on_each_member's_sign": {"agree": 3, "disagree": 0}, "on_each_pair's_order": {"agree": 3, "disagree": 0}, "mean_difference": -0.103, "mean_absolute_difference_as_percent_of_the_mean_size": 13.0, "mean_absolute_difference_in_changes_between_members_as_percent_of_their_mean_size": 1.7}, "rev-vdW-DF2 against r²SCAN+rVV10": {"on_each_member's_sign": {"agree": 3, "disagree": 0}, "on_each_pair's_order": {"agree": 3, "disagree": 0}, "mean_difference": 0.0467, "mean_absolute_difference_as_percent_of_the_mean_size": 5.9, "mean_absolute_difference_in_changes_between_members_as_percent_of_their_mean_size": 8.5}, "ωB97M-V against r²SCAN+rVV10": {"on_each_member's_sign": {"agree": 3, "disagree": 0}, "on_each_pair's_order": {"agree": 3, "disagree": 0}, "mean_difference": -0.0267, "mean_absolute_difference_as_percent_of_the_mean_size": 3.4, "mean_absolute_difference_in_changes_between_members_as_percent_of_their_mean_size": 1.7}, "RPBE against r²SCAN+rVV10": {"on_each_member's_sign": {"agree": 3, "disagree": 0}, "on_each_pair's_order": {"agree": 1, "disagree": 1, "too_close_to_tell": 1}, "mean_difference": 0.66, "mean_absolute_difference_as_percent_of_the_mean_size": 83.2, "mean_absolute_difference_in_changes_between_members_as_percent_of_their_mean_size": 96.6}}}]}